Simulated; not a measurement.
{"formula": "CaPtZn2", "space_group": "Cmcm", "property": "electric field gradients and quadrupole couplings", "method": {"name": "r²SCAN", "program": "dft", "known_error": "These runs use's own PAW data, which differ from the ground state's."}, "notes": ["The gradients are for atoms at rest. Vzz is the tensor's principal value of largest size. A coupling is the size of eQVzz/h, for the isotope's tabulated quadrupole moment Q (Stone, IAEA, INDC(NDS)-0833, 2021).", "Spin–orbit coupling is left out, which can move the gradients at and beside Pt. In our tests it moved some heavy elements' by next to nothing, and Bi's in Bi₂Se₃ by over half.", "We haven't compared a gradient at Pt with measurement, so the known error doesn't cover it."], "caution": "Some of these results are doubtful; see the notes after them.", "structure": {"cell": {"a": 4.259, "b": 10.055, "c": 7.047}, "sites": [["Ca", "4c", 0, 0.0723, 0.25], ["Pt", "4c", 0, 0.7853, 0.25], ["Zn", "8f", 0, 0.3574, 0.0594]], "relaxed_in": "r²SCAN", "starting_structure": "a guess, made by putting other elements into a structure that a learned potential had relaxed, and scaling its cell"}, "values": {"sites": {"Ca": {"Vzz_1e21_V_per_m2": 2.87, "asymmetry": 0.79, "isotope": "43Ca", "quadrupole_coupling_size_MHz": 2.83, "highest_NQR_line_MHz": 0.565}, "Pt": {"Vzz_1e21_V_per_m2": 10.9, "asymmetry": 0.12, "Vzz_axis": "along b (towards a neighbouring Ca)"}, "Zn": {"Vzz_1e21_V_per_m2": 2.73, "asymmetry": 0.61, "isotope": "67Zn", "quadrupole_coupling_size_MHz": 8.06, "highest_NQR_line_MHz": 2.28}}}, "ground_state": {"method": "r²SCAN", "program": "dft", "energy_above_hull_meV_per_atom": 26, "magnetic_order": "none"}, "notes_on_the_results": {"notes": ["By Löwdin's projections in the DFT code, Pt's d orbitals hold 9.35 electrons, and dxy + dx²−y² − (dxz + dyz)/2 − dz² is 0.00, with z along the axis of Vzz. These counts move charge from anions to cations, so they compare only between sites with like neighbours, and to about 0.03 electron. A positive imbalance makes Vzz more positive, but uneven p orbitals, which aren't counted, often outweigh it.", "The gradient at Pt is what is left of large parts that cancel.", "At Ca and Zn, a coarser mesh of k-points may change the gradient by up to a quarter, or by 0.04 × 10²¹ V/m² where it is small.", "The remaining notes are on the crystal's structure and ground state.", "Another structure of this formula, one from OQMD in space group Pnma, lies 24 meV per atom below the crystal."]}, "run_times": {"this_property": ["r²SCAN single point with electric field gradients (8 atoms, 2,700 k-points): 76 s on 4 vCPUs (Intel Xeon).", "r²SCAN single point with electric field gradients on a coarser k-mesh as a check (8 atoms, 1,344 k-points): 44 s on 4 vCPUs (Intel Xeon).", "r²SCAN single point (8 atoms, 600 k-points): 64 s on 4 vCPUs (Intel Xeon).", "Together these used 12 vCPU-minutes."]}}